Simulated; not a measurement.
{"formula": "Cr2CoB2", "space_group": "Cmmm", "property": "orbital make-up of the electronic states", "method": {"name": "r²SCAN, with Löwdin's projections of the states", "program": "our DFT code", "known_error": "In our tests on 61 crystals, our DFT code and VASP agreed within 0.05 eV on a centre and 1 point on a share nine times in ten, but another choice of orbitals often changes a share by 10 to 60% of itself, and typically moves a centre by 0.1 eV, or by 0.3 for an early metal's d and 0.7 for a metal's p."}, "notes": ["Our DFT code projects the states on free atoms' orbitals, made orthogonal by Löwdin's method, and our own script averages over energy, so counts and shares are approximate.", "A shell's centre is the mean energy of the middle 80% of its filled states, over all its element's atoms, and its marks are the means around their 10% and 90% points. Its count includes its share of the bonds, so a formally empty shell has one too.", "Energies are from the Fermi level, and states are counted down to −12 eV, or −17 for Cr 3d and B 2p. A shell may have gaps between its marks, so its centre is a mean and needn't be a level. Weight in a distant band can pull a mark far out, and the centre too.", "Densities of states are of both spins, and are converged to about 5%, except beside narrow peaks and in dips. Those at the Fermi level are averaged over about 0.1 eV, so beside a steep edge they take in its tail.", "The rest of the states lies in shells that aren't named, such as most elements' outer s, or in no orbital, as between the atoms. Most metals' empty p shells aren't projected on, so their neighbours' counts and shares take in part of that weight.", "The remaining notes are on the crystal's structure and ground state.", "r²SCAN puts the magnetic metals Cr, Fe and Co too low in energy beside many of their compounds, so one that has been made can seem unstable, most of all where that element is among its competing phases.", "r²SCAN can give a metal moments that are too large, or that the real one lacks, and can choose the wrong order."], "values": {"filled_shells": {"Cr 3d": {"electrons_per_atom": 5.2, "centre_eV": -2.7, "lower_mark_eV": -6.2, "upper_mark_eV": -0.6}, "Co 3d": {"electrons_per_atom": 7.6, "centre_eV": -2.85, "lower_mark_eV": -4.7, "upper_mark_eV": -1.2}, "B 2p": {"electrons_per_atom": 2.6, "centre_eV": -5.42, "lower_mark_eV": -9.8, "upper_mark_eV": -2.5}}, "states_at_the_fermi_level_per_eV_per_atom": 0.43, "mean_states_per_eV_per_atom_in_ranges_from_the_fermi_level": {"−1.5 to 0 eV": 0.56, "−0.3 to 0 eV": 0.37, "0 to 0.3 eV": 0.52, "0 to 1.5 eV": 0.72}, "shares_at_the_fermi_level_percent": {"Cr 3d": 73, "Co 3d": 20, "B 2p": 5, "the rest": 3}, "states_at_the_fermi_level_per_eV_per_atom_of_its_element": {"Cr 3d": 0.79, "Co 3d": 0.43, "B 2p": 0.053}}, "structure": {"cell": {"a": 2.92, "b": 10.54, "c": 2.939}, "sites": [["Cr", "4i", 0, 0.1408, 0], ["Co", "2c", 0.5, 0, 0.5], ["B", "4j", 0, 0.2963, 0.5]], "relaxed_in": "r²SCAN", "starting_structure": "a calculated one from the Open Quantum Materials Database"}, "ground_state": {"method": "r²SCAN", "program": "our DFT code", "energy_above_hull_meV_per_atom": 39, "magnetic_order": "ferromagnetic"}, "notes_on_the_results": {"notes": ["Within 1.5 eV of the Fermi level the density of states, per eV and atom and averaged over about 0.1 eV, is highest (1.26) at the upper end of that range. Within 1.5 eV of the Fermi level it is lowest (0.36) at −0.15 eV."]}, "run_times": {"this_property": ["Our DFT code, r²SCAN single point with density of states (5 atoms, 2,028 k-points, 11,638-point k-mesh for the density of states, spin-polarised): 55 s on 16 vCPUs (Intel Xeon)."]}}